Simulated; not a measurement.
{"formula": "Ag2PdF5", "space_group": "Immm", "property": "effective masses", "method": {"name": "r²SCAN without spin–orbit coupling or phonons, as the bare bands' conductivity masses, averaged over each edge's carriers at 300 K", "program": "The DFT code and BoltzTraP2 26.3.1"}, "notes": ["A carrier's mass is the harmonic mean over directions.", "The distance to the next band is the least at one k-point, among the states within 0.1 eV of the edge.", "The moments are held in their order, which a real crystal may have lost at 300 K. Another order, even of nearly the same energy, can halve or double a heavy mass.", "Values are capped at 50 mₑ. A heavier mass is only rough, and the interpolation's noise can make it far too light.", "The remaining notes are on the crystal's structure and ground state.", "r²SCAN can choose the wrong magnetic order, or give one to a crystal that really has none."], "caution": "Some of these results are doubtful; see the notes after them.", "structure": {"cell": {"a": 4.191, "b": 5.411, "c": 9.954}, "sites": [["Ag", "4i", 0, 0, 0.3549], ["Pd", "2a", 0, 0, 0], ["F", "2b", 0, 0.5, 0.5], ["F", "8l", 0, 0.2535, 0.1412]], "relaxed_in": "r²SCAN", "starting_structure": "a calculated one from the Alexandria database"}, "values": {"electron_mass_mₑ": 5.6, "electron_masses_by_direction_mₑ": {"along b": 1.9, "along c": "over 50", "along a": "over 50"}, "electron_density_of_states_mass_mₑ": 13, "effective_density_of_conduction_states_at_300_K_per_cm3": 1.2e+21, "distance_to_the_next_conduction_band_of_its_spin_eV": 0.3, "hole_mass_mₑ": 0.5, "hole_masses_by_direction_mₑ": {"along a": 0.17, "along b": 11, "along c": "over 50"}, "hole_density_of_states_mass_mₑ": 4.7, "effective_density_of_valence_states_at_300_K_per_cm3": 2.5e+20, "distance_to_the_next_valence_band_of_its_spin_eV": 0.76}, "ground_state": {"method": "r²SCAN", "program": "dft", "energy_above_hull_meV_per_atom": 7, "magnetic_order": "antiferromagnetic"}, "notes_on_the_results": {"notes": ["Electrons: 1.90 mₑ along b, 220 along c and 570 along a, with a harmonic mean of 5.62. Their density-of-states mass, with all bands and valleys, is 12.9 mₑ. At the edge's own wavevector, the next band of its spin lies 0.37 eV higher. Among the states within 0.1 eV of the edge, that vertical distance falls to about 0.30 eV.", "Holes: 0.17 mₑ along a, 11.1 along b and 99 along c, with a harmonic mean of 0.50. Their density-of-states mass, with all bands and valleys, is 4.69 mₑ. At the edge's own wavevector, the next band of its spin lies 0.98 eV lower. Among the states within 0.1 eV of the edge, that vertical distance falls to about 0.76 eV.", "The gap of these bands, 0.75 eV, is well under HSE06's, 2.41, so a light band's mass is probably too light.", "The magnetic cell is twice as large as the crystal's primitive cell. That folds the bands, so the next band can be the same one, brought from another wavevector.", "The remaining notes are on the crystal's structure and ground state.", "The crystal's relaxation began in space group C2/m with 8 atoms in the primitive cell, and ended within 0.03 Å of the higher symmetry of space group Immm.", "The crystal lies 7 meV per atom above another structure of this formula, one from Alexandria in space group C2/c.", "Without a U, the gap in r²SCAN of a compound with moments on an open d shell can be several times too narrow."], "on_the_method": {"known_error": "We have no test on magnets or on bands as narrow as its electrons', whose masses depend strongly on the functional, and whose real carriers often hop as small polarons."}}, "run_times": {"this_property": ["r²SCAN single point with band energies, 6 runs (16 atoms, 400 k-points, spin-polarised): from 42 s (bands at 1 k-point) to 79 s (bands at 320 k-points) on 16 vCPUs (AMD EPYC), summing to 6.3 min.", "BoltzTraP2, band interpolation and Boltzmann transport (16 atoms, 8 bands, 649 irreducible k-points): 12 s on 4 vCPUs (AMD EPYC).", "Together these used 1.7 vCPU-hours."]}}